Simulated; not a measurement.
{"formula": "La2NiRhZn4", "space_group": "Amm2", "property": "surface energy and work function", "of": {"face": "(1 0 0)", "terminations": ["half a plane of Zn, with LaNi at 1.45 Å beneath it as cut", "half a plane of Zn, with Zn at 0.77 Å and LaRh at 2.34 Å beneath it as cut"]}, "method": {"name": "r²SCAN on a slab", "program": "dft", "known_error": "In our r²SCAN tests, work functions were 0.2 eV too low on average and up to 0.7 (37 faces of 16 crystals), and five elements' mean surface energies within 21% of measurement; compounds' are untested."}, "notes": ["The slab has no spin, so any moment that Ni would take up at the face is left out.", "The surface stress is rough: in our test on one face of a metal, it went from 0.8 to 1.9 N/m with the mesh and the thickness.", "The cut leaves half of one plane on each side, and a face that ends in a whole plane can have very different values.", "The cut breaks 22.4 La–Zn (3.13 to 3.29 Å), 10.0 Ni–Zn (2.53 to 2.55 Å), 10.0 Zn–Zn (2.78 to 3.28 Å), 5.0 La–La (3.96 Å) and 2.5 Rh–Zn (2.67 Å) bonds per nm², for the two new faces together.", "The slab's two sides differ, so its energy and stress are their means, and any pair of numbers is in the order of the terminations.", "The slab is bare and stoichiometric. A learned potential (PET-OMat) chose its cut and starting positions, from which r²SCAN relaxed it, with its middle held. A reconstruction may have been missed, and no other thickness was tried."], "values": {"mean_surface_energy_J_per_m2": 1.23, "work_function_eV": [3.47, 3.89], "mean_tensile_surface_stress_averaged_over_directions_N_per_m": 0.7, "outer_atoms_move_out_from_slab_middle_A": [{"Zn": -0.23}, {"Zn": -0.32}]}, "structure": {"cell": {"a": 7.584, "b": 4.081, "c": 9.837}, "sites": [["La", "2a", 0, 0, 0], ["La", "2b", 0.5, 0, 0.1142], ["Ni", "2a", 0, 0, 0.268], ["Rh", "2b", 0.5, 0, 0.8479], ["Zn", "4c", 0.1909, 0, 0.7179], ["Zn", "4c", 0.2919, 0, 0.3934]], "relaxed_in": "r²SCAN", "starting_structure": "a calculated one from the Open Quantum Materials Database", "slab": {"atoms": 32, "thickness_A": 15.2, "surface_cell": {"a": 4.08, "b": 9.84, "gamma": 90.0}}}, "ground_state": {"method": "r²SCAN", "program": "dft", "energy_above_hull_meV_per_atom": 12, "magnetic_order": "none"}, "notes_on_the_results": {"notes": ["Another cut of this face gives 1.18 J/m², as the mean of its two sides."]}, "run_times": {"this_property": ["The learned potential PET-OMat, first guess at the structure, which DFT may not use (8 atoms): 9 s on 4 vCPUs (AMD EPYC).", "The learned potential PET-OMat, screening and relaxations of candidate slabs, 3 runs (at most 112 atoms): from 25 s (1 face) to 4.3 min (13 faces) on 16 vCPUs (AMD EPYC), summing to 5.3 min.", "r²SCAN relaxation in a fixed cell, 5 runs (cell with vacuum): from 45 s (24 atoms, 45 k-points, 5 steps) to 3.0 min (48 atoms, 25 k-points, 7 steps) on 16 vCPUs (Intel Xeon), summing to 8.9 min.", "r²SCAN single point, 10 runs: from 27 s (8 atoms, 1,764 k-points) to 2.6 min (48 atoms, 56 k-points, cell with vacuum) on 16 vCPUs (Intel Xeon), summing to 14 min.", "Together these used 7.5 vCPU-hours.", "These runs were for 5 cuts of its faces together."]}}